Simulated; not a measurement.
{"formula": "YZr2Sn", "space_group": "Cmcm", "property": "optical response and colour of a metal", "method": {"name": "r²SCAN", "program": "dft", "known_error": "In our tests on 21 metals, its reflectance near 633 nm missed the measured one by 4 percentage points in the median, but by 19 to 28 in copper, TiN and AuAl₂, and in an earlier test by 38 in VN."}, "notes": ["The spectrum is that of independent particles, without local fields or spin–orbit coupling. The free electrons' damping isn't calculated, but taken as 0.1 eV. The transitions between bands are smeared by 0.1 eV, and their lifetimes, which would smooth peaks and dips, are left out.", "A reflectance is a flat surface's at normal incidence, and the colour is that of its mirror reflection in daylight. They and ε are means over polarisations. The film is free-standing and has that mean ε, and the sunlight is AM1.5G. The sphere is far smaller than the wavelength, and a value for a range is a mean over photon energy.", "The lowest plasmon is taken as the first energy at which ε₁ rises through zero with an ε₂ under 2, or under 5 if that zero is sharp. The strongest peak of energy loss can lie far higher. Over 8 eV ε₁ often grazes zero, so the plasmon can be many eV wide, and another zero could have counted. Its energy hasn't been tested against measurement."], "structure": {"cell": {"a": 4.386, "b": 21.362, "c": 4.396}, "sites": [["Y", "4c", 0, 0.1902, 0.25], ["Zr", "4c", 0, 0.5526, 0.25], ["Zr", "4c", 0, 0.9457, 0.25], ["Sn", "4c", 0, 0.3396, 0.25]], "relaxed_in": "r²SCAN", "starting_structure": "a calculated one from the Alexandria database"}, "values": {"unscreened_plasma_energy_of_free_electrons_eV": 1.9, "least_unscreened_plasma_energy_over_polarisations_eV": 0.95, "polarisation_of_plasmon_and_onset": "along c", "lowest_plasmon_eV": 14.6, "interband_onset_eV": null, "reflectance_percent": {"450 nm": 47, "550 nm": 53, "633 nm": 50, "650 nm": 50}, "permittivity_at_633_nm": {"ε1": 4.1, "ε2": 19}, "interband_ε2": {"0.5 eV": 49, "0.75 eV": 45, "1 eV": 32, "1.25 eV": 32, "1.5 eV": 26, "2 eV": 20, "3 eV": 14, "5 eV": 8.5}, "colour_CIELAB": {"L*": 78, "a*": -4, "b*": 4, "C*": 5}, "sunlight_absorbed_by_an_opaque_piece_percent": 46, "daylight_through_a_10_nm_film_percent": 23, "width_of_hyperbolic_range_eV": 0.0, "absorption_of_a_small_sphere_in_water_um2_per_um3": {"400 to 700 nm": 16, "700 to 1350 nm": 5.1}, "mean_interband_ε2_from_800_to_2500_nm": 36}, "ground_state": {"method": "r²SCAN", "program": "dft", "energy_above_hull_meV_per_atom": 0, "magnetic_order": "none"}, "notes_on_the_results": {"notes": ["The free electrons' plasma energy is 1.90 eV (1.8 along a, 0.9 along b and 2.6 along c). The plasmon is given for light polarised along c, where the crystal conducts best. That polarisation's ε₁ first rises through zero at 0.43 eV, but with an ε₂ of 45 that is too damped to count as a plasmon. The lowest zero that is sharp, or has little loss, is the plasmon at 14.60 eV.", "For light polarised along c, the ε₂ of the transitions between bands is already over 1 at 0.3 eV, the lowest energy that is looked at, so no onset is given. A clear window, in which it stays under 1 just above the plasmon, is looked for only where the plasmon lies under 5 eV.", "At 633 nm, depending on the polarisation, it reflects 50% along a, 53% along b and 47% along c, a contrast of 6 points.", "The absorption of a small sphere of it in water has no strong, clear peak between 0.5 and 5 eV, but rises to 53 μm² per μm³ by 5 eV. The sphere's plasmon needs ε₁ near −3.5 and a small ε₂.", "From 2.09 eV to 3.33 eV, ε₁ is negative for one polarisation and positive for another, and that is the widest of several such stretches. But to count as hyperbolic it has to be larger in size than ε₂ in both, and no such range is 0.05 eV wide. Within that stretch it comes nearest at 2.72 eV, where ε is 3.2 + 14i along a, −4.2 + 10i along b and 0.74 + 13i along c."]}, "run_times": {"this_property": ["r²SCAN single point with independent-particle optics (8 atoms, 280 k-points, 88 empty bands, k·p interpolation between the k-points): 33 min on 4 vCPUs (Intel Xeon 6975P-C)."]}}